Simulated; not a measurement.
{"formula": "Hf2Pd3Zn2", "space_group": "C2/m", "property": "electric field gradients and quadrupole couplings", "method": {"name": "r²SCAN", "program": "our DFT code", "known_error": "In our tests on 74 crystals, 83 quadrupole couplings of various elements lay typically 10% from the measured ones, and within 25% four times in five, though small ones can be far off."}, "notes": ["The gradients are for atoms at rest. Vzz is the tensor's principal value of largest size. A coupling is the size of eQVzz/h, for the isotope's tabulated quadrupole moment Q (Stone, IAEA, INDC(NDS)-0833, 2021). A site's number counts its element's sites in the structure's order.", "Spin–orbit coupling is left out, which can move the gradients at and beside Hf. In our tests it moved some heavy elements' by next to nothing, and Bi's in Bi₂Se₃ by over half."], "caution": "Some of these results are doubtful; see the notes after them.", "structure": {"cell": {"a": 7.97, "b": 4.656, "c": 7.429, "beta": 121.68}, "sites": [["Hf", "4i", 0.4237, 0, 0.1741], ["Pd", "2a", 0, 0, 0], ["Pd", "4i", 0.1928, 0, 0.7403], ["Zn", "4i", 0.2042, 0, 0.3995]], "relaxed_in": "r²SCAN", "starting_structure": "a calculated one from the Alexandria database"}, "values": {"sites": {"Hf": {"Vzz_1e21_V_per_m2": 18.6, "asymmetry": 0.11, "isotope": "177Hf", "quadrupole_coupling_size_MHz": 1516, "highest_NQR_line_MHz": 325}, "Pd1": {"Vzz_1e21_V_per_m2": 4.01, "asymmetry": 0.35, "isotope": "105Pd", "quadrupole_coupling_size_MHz": 64.0, "highest_NQR_line_MHz": 18.8}, "Pd2": {"Vzz_1e21_V_per_m2": -4.08, "asymmetry": 0.03, "isotope": "105Pd", "quadrupole_coupling_size_MHz": 65.1, "highest_NQR_line_MHz": 19.5}, "Zn": {"Vzz_1e21_V_per_m2": -3.98, "asymmetry": 0.42, "Vzz_axis": "at 14° to its shortest bond (to Pd)", "isotope": "67Zn", "quadrupole_coupling_size_MHz": 11.7, "highest_NQR_line_MHz": 3.41}}}, "ground_state": {"method": "r²SCAN", "program": "our DFT code", "energy_above_hull_meV_per_atom": 69, "magnetic_order": "none"}, "notes_on_the_results": {"notes": ["The gradient at Pd1 and Pd2 is what is left of large parts that cancel. In our repeats of gradients over 0.3 × 10²¹ V/m² that passed our other checks, our DFT code's and VASP's sizes differed by over a quarter at 3 of 36 sites of Pd and 12 of 55 of Pt.", "At Hf, Pd1 and Pd2, a coarser mesh of k-points may change the gradient by up to a quarter, or by 0.04 × 10²¹ V/m² where it is small."]}, "run_times": {"this_property": ["Our DFT code, r²SCAN single point with electric field gradients, 2 runs (7 atoms): 20 s (1,728 k-points) and 56 s (3,375 k-points) on 16 vCPUs (AMD EPYC)."]}}